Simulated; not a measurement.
{"subject": "A step of wet etching: the Si–Si bond of SiF₃–SiH₃, attacked in water by water, with 3 further water molecules", "context": "The cluster is a free molecule that stands for one site of silicon, with no lattice to hold it. The etchant is met in rinses and every aqueous bath. Clusters and etchants are crossed systematically, so this needn't be a workable etch, and one step's rate isn't a film's etch rate.", "cluster_smiles": "F[Si:1](F)(F)[SiH3:2]", "etchant_smiles": "[OH2:3]", "numbered_atoms": "1 is the centre, 2 leaves it, and 3 or an atom like it attacks. Protons on N, O, S and halogens are free to move, so the names are of the starting forms.", "total_charge": 0, "method": {"search": "A learned potential (OrbMol-v2), with a correction for the solvent that we fitted to DFT, searched at random for the complexes, intermediates and saddles, with protons passing directly or by way of the other molecules. It kept only paths on which the named etchant breaks the named bond, though a water may bind the centre too, and which leave the cluster's other bonds whole. So an attack by another of the molecules, on another bond or on a capping group may be faster. Most of that search ran on a quicker network that we taught to copy the potential, which then refined the lowest. All structures are closed shells, so no path by way of radicals, or of the solid's own electrons and holes, was searched.", "structures_and_vibrations": "B3LYP-D4 in PySCF, in a C-PCM continuum of water with SMD's radii (but at least 2 Å for metals), then converged the lowest candidates, followed each saddle downhill to both its ends by relaxations in short steps, and gave the vibrations, by differences of its forces. Its basis is def2-SVP on H to F, and def2-TZVP on heavier atoms without the main groups' f functions, with diffuse functions on N, chalcogens and halogens. Every structure, vibration and energy here is from DFT or beyond. ", "energies": "Final energies are single points by PySCF, in the def2-TZVPD basis with density fitting, in SMD's continuum of water at 25 °C, with SMD18's radii for Br and I and at least 2 Å for each metal. Elements past Kr have def2's scalar-relativistic core potentials, and there is no other relativity, no spin–orbit coupling and no counterpoise correction. The second continuum is C-PCM, with 1.2 times the van der Waals radii (1.32 Å for H, and at least 2.4 Å for metals) and no surface tensions. The values in a vacuum are on the same structures. There most ions with two or more negative charges don't bind their last electrons, which only the basis holds in. CCSD(T) is a composite estimate of its basis limit in a vacuum, with ωB97M-V's solvation energy added: Hartree–Fock in quadruple zeta, MP2's correlation extrapolated from triple and quadruple zeta (both by PySCF), and Psi4's DLPNO-CCSD(T) less its local MP2 in triple zeta, with its normal cut-offs, but for a tight one on pairs and looser ones on triples. The bases are jun-cc-pV(n+d)Z for H, B to F and Al to Cl, cc-pwCVnZ for the d block, and aug-cc-pwCVnZ less its highest diffuse shell for the heavier p block, with core potentials from Cu on. The d block's outer cores and the heavier p block's d shells are correlated, and other cores are frozen. On 14 small reactions of ours, the local approximation was 0.014 eV (0.6% of their mean size) from canonical CCSD(T) on average, and at most 0.04 eV (3%), and bound every complex a little too weakly.", "charges_and_bond_orders": "Charges, Wiberg's bond orders (both in intrinsic atomic orbitals) and frontier levels are ωB97M-V's in SMD. Atoms are numbered by their lines in that point's own structure, and angles are in degrees.", "free_energies": "A free energy adds to each method's energy the zero-point and thermal terms of a rigid rotor and harmonic oscillator, with Grimme's free-rotor entropy for soft modes, at 1 mol/L. Each state is the lowest arrangement that was found for it, with no symmetry number or entropy of conformers, so values are for one bond. Changes of conformer and of hydrogen bonds, the moves of protons away from an intermediate's centre or within the reactants' and products' complexes, and a metal's uptake of water are all taken to be fast.", "barriers_and_rates": "The barrier is the largest rise in free energy along the path, from the separate reactants, their complex, or any intermediate that is reached before that rise's top. B3LYP-D4, with estimated thermal terms, judges which minima off the path are so reached. But where such a minimum seemed deep enough to raise the barrier, and its way in lay within about 30 kJ/mol of that top, ωB97M-V at 25 °C settles it for all methods. Every method's barrier is along the path that is lowest by ωB97M-V, which needn't be its own lowest. Rates are Eyring's, with no tunnelling or recrossing. The continuum is that of pure water at 25 °C at every temperature, which is a rough stand-in for a hot or concentrated bath, and its own entropy is counted in the energy. Bringing molecules together costs a gas's entropy here, so a barrier from the separate reactants probably grows too fast with temperature, by roughly 15 kJ/mol in 100 K, and these rates give no reliable activation energy."}, "known_errors": "These calculations missed their check against measurements, in every method. On 31 measured rates of molecules in water, ωB97M-V's barriers are 13 kJ/mol (17%) off on average, which is over a hundredfold in rate. It orders 49 of 53 clearly different pairs of molecules' rates rightly, but its differences are about as far off as the measured ones are large. Against 19 etch rates of Si, Ge and their compounds, each taken as one site's barrier, it's 27 kJ/mol (30%) off, and orders only 16 of 21 clear pairs rightly, so it doesn't predict selectivities. Its 22 activation energies are 30 kJ/mol (51%) too low on average. No molecule tested an oxidation, fluoride's attack on Si, or any bond of Si or Ge but Si–O, and nothing tested HfO₂, ZrO₂, a low-k film or any III–V compound but AlN. For Si–Si and Si–H bonds, ωB97M-V's barriers are 4 kJ/mol (5%) off on average against five etch rates of silicon, in baths with no oxidant. In our own tests, three new searches in place of the one, with an earlier and less thorough way of following them up, moved 102 barriers by 4 kJ/mol (6%) on average, 13 of them by over 10, and by at most 26. Converging and vibrating the structures again in a triple-zeta basis on every atom moved 21 smaller cases' barriers by 1.2 kJ/mol (1.4%) on average, and by at most 4. The forces leave out the grid's response. Adding it, on a finer grid, moved 34 structures' free energies by 0.3 kJ/mol on average (0.4% of a typical barrier), and by at most 3.", "separate_reactants": {"about": "The zero of every level is the cluster alone at 1 mol/L, and the etchant together with its waters at 13.8 mol/L, which is pure water's 55.3 shared among such clusters, each in the continuum.", "cluster": {"centre": "Si2", "centre's_charge": 1.7, "centre's_neighbours": [{"atoms": "Si2–Si5", "group": "SiH₃, which leaves", "length_ang": 2.333, "bond_order": 0.93, "charge": 0.36}, {"atoms": "Si2–F1", "group": "F", "length_ang": 1.603, "bond_order": 0.65, "charge": -0.58, "hydrogen_bonds_accepted": 0, "angle_from_the_leaving_atom": 114}, {"atoms": "Si2–F3", "group": "F", "length_ang": 1.603, "bond_order": 0.65, "charge": -0.58, "hydrogen_bonds_accepted": 0, "angle_from_the_leaving_atom": 114}, {"atoms": "Si2–F4", "group": "F", "length_ang": 1.603, "bond_order": 0.65, "charge": -0.58, "hydrogen_bonds_accepted": 0, "angle_from_the_leaving_atom": 114}], "highest_filled_eV": -11.341, "lowest_empty_eV": 0.839}, "etchant_with_its_waters": {"molecules": "4 H₂O", "highest_filled_eV": -11.552}}, "mechanism": "associative: the centre takes a new group, and the bond breaks afterwards", "lowest_path_found": [{"point": "the reactants' complex", "molecules": "Si₂H₃F₃ + 4 H₂O", "free_energy_at_25_C_kJ_per_mol": {"ωB97M-V": 20.5, "PBE0-D3(BJ)": 23.8, "r²SCAN-D4": 19.1, "LC-ωPBE-D3(BJ)": 23.4, "CCSD(T)": 25.5, "ωB97M-V in C-PCM": 22.0}, "energy_without_thermal_terms_by_ωB97M-V_kJ_per_mol": -24.4, "centre": "Si2", "centre's_charge": 1.66, "centre's_neighbours": [{"atoms": "Si2–Si5", "group": "SiH₃, which leaves", "length_ang": 2.327, "bond_order": 0.93, "charge": 0.36}, {"atoms": "Si2–F1", "group": "F", "length_ang": 1.606, "bond_order": 0.64, "charge": -0.58, "hydrogen_bonds_accepted": 0, "angle_from_the_leaving_atom": 118}, {"atoms": "Si2–F3", "group": "F", "length_ang": 1.622, "bond_order": 0.61, "charge": -0.59, "hydrogen_bonds_accepted": 0, "angle_from_the_leaving_atom": 108}, {"atoms": "Si2–F4", "group": "F", "length_ang": 1.606, "bond_order": 0.64, "charge": -0.58, "hydrogen_bonds_accepted": 0, "angle_from_the_leaving_atom": 118}]}, {"point": "saddle 1", "what": "Between the two ends of its descents, Si2–O9 forms and H20 moves from O9 to O6.", "unstable_mode_per_cm": "180i", "that_mode_mostly_changes": ["Si2–O9"], "free_energy_at_25_C_kJ_per_mol": {"PBE0-D3(BJ)": 52.4, "r²SCAN-D4": 46.7, "LC-ωPBE-D3(BJ)": 51.4, "CCSD(T)": 55.8, "ωB97M-V in C-PCM": 54.2}, "energy_without_thermal_terms_by_ωB97M-V_kJ_per_mol": 4.7, "centre": "Si2", "centre's_charge": 1.67, "centre's_neighbours": [{"atoms": "Si2–Si5", "group": "SiH₃, which leaves", "length_ang": 2.346, "bond_order": 0.91, "charge": 0.31}, {"atoms": "Si2–F1", "group": "F", "length_ang": 1.614, "bond_order": 0.63, "charge": -0.58, "hydrogen_bonds_accepted": 0, "angle_from_the_leaving_atom": 103}, {"atoms": "Si2–F3", "group": "F", "length_ang": 1.614, "bond_order": 0.63, "charge": -0.58, "hydrogen_bonds_accepted": 0, "angle_from_the_leaving_atom": 102}, {"atoms": "Si2–F4", "group": "F", "length_ang": 1.621, "bond_order": 0.61, "charge": -0.57, "hydrogen_bonds_accepted": 0, "angle_from_the_leaving_atom": 101}, {"atoms": "Si2–O9", "group": "OH₂", "length_ang": 2.301, "bond_order": 0.23, "charge": -0.74, "hydrogen_bonds_accepted": 0, "angle_from_the_leaving_atom": 177}], "other_imaginary_modes_counted_as_real_per_cm": ["21i"]}, {"point": "intermediate 1", "what": "an adduct", "molecules": "Si₂H₄OF₃⁻ + H₃O⁺ + 2 H₂O", "free_energy_at_25_C_kJ_per_mol": {"ωB97M-V": 19.4, "PBE0-D3(BJ)": 18.2, "r²SCAN-D4": 10.8, "LC-ωPBE-D3(BJ)": 18.6, "CCSD(T)": 32.0, "ωB97M-V in C-PCM": 32.9}, "energy_without_thermal_terms_by_ωB97M-V_kJ_per_mol": -37.4, "centre": "Si2", "centre's_charge": 1.63, "centre's_neighbours": [{"atoms": "Si2–Si5", "group": "SiH₃, which leaves", "length_ang": 2.346, "bond_order": 0.9, "charge": 0.3}, {"atoms": "Si2–F1", "group": "F", "length_ang": 1.713, "bond_order": 0.49, "charge": -0.65, "hydrogen_bonds_accepted": 0, "angle_from_the_leaving_atom": 93}, {"atoms": "Si2–F3", "group": "F", "length_ang": 1.746, "bond_order": 0.45, "charge": -0.63, "hydrogen_bonds_accepted": 1, "angle_from_the_leaving_atom": 88}, {"atoms": "Si2–F4", "group": "F", "length_ang": 1.66, "bond_order": 0.57, "charge": -0.59, "hydrogen_bonds_accepted": 1, "angle_from_the_leaving_atom": 122}, {"atoms": "Si2–O6", "group": "OH", "length_ang": 1.695, "bond_order": 0.67, "charge": -0.86, "hydrogen_bonds_accepted": 1, "angle_from_the_leaving_atom": 126}]}, {"point": "saddle 2", "what": "Between the two ends of its descents, Si2–Si5 breaks, H13 moves from O8 to Si5, H14 moves from O6 to O8 and H19 moves from O7 to O6.", "unstable_mode_per_cm": "163i", "that_mode_mostly_changes": ["Si2–Si5", "Si5–H13"], "free_energy_at_25_C_kJ_per_mol": {"ωB97M-V": 99.2, "PBE0-D3(BJ)": 96.1, "r²SCAN-D4": 87.8, "LC-ωPBE-D3(BJ)": 112.7, "CCSD(T)": 115.0, "ωB97M-V in C-PCM": 114.6}, "energy_without_thermal_terms_by_ωB97M-V_kJ_per_mol": 56.4, "centre": "Si2", "centre's_charge": 2.05, "centre's_neighbours": [{"atoms": "Si2–Si5", "group": "SiH₃, which leaves", "length_ang": 3.256, "bond_order": 0.19, "charge": -0.26}, {"atoms": "Si2–F1", "group": "F", "length_ang": 1.592, "bond_order": 0.65, "charge": -0.56, "hydrogen_bonds_accepted": 0, "angle_from_the_leaving_atom": 83}, {"atoms": "Si2–F3", "group": "F", "length_ang": 1.605, "bond_order": 0.63, "charge": -0.59, "hydrogen_bonds_accepted": 0, "angle_from_the_leaving_atom": 174}, {"atoms": "Si2–F4", "group": "F", "length_ang": 1.593, "bond_order": 0.65, "charge": -0.56, "hydrogen_bonds_accepted": 0, "angle_from_the_leaving_atom": 73}, {"atoms": "Si2–O8", "group": "OH", "length_ang": 1.62, "bond_order": 0.78, "charge": -0.88, "hydrogen_bonds_accepted": 1, "angle_from_the_leaving_atom": 79}], "other_changing_bonds": [{"atoms": "Si5–H13", "length_ang": 2.655, "bond_order": 0.06}, {"atoms": "O6–H19", "length_ang": 1.467, "bond_order": 0.22}, {"atoms": "O7–H19", "length_ang": 1.05, "bond_order": 0.61}]}, {"point": "the products' complex", "molecules": "SiH₃O₂F₃ + SiH₄ + 2 H₂O", "free_energy_at_25_C_kJ_per_mol": {"ωB97M-V": -97.5, "PBE0-D3(BJ)": -78.2, "r²SCAN-D4": -97.7, "LC-ωPBE-D3(BJ)": -91.9, "CCSD(T)": -88.6, "ωB97M-V in C-PCM": -89.2}, "energy_without_thermal_terms_by_ωB97M-V_kJ_per_mol": -135.5, "centre": "Si2", "centre's_charge": 2.03, "centre's_neighbours": [{"atoms": "Si2–Si5", "group": "SiH₄, which leaves", "length_ang": 4.241, "bond_order": 0, "charge": 0.56}, {"atoms": "Si2–F1", "group": "F", "length_ang": 1.676, "bond_order": 0.52, "charge": -0.65, "hydrogen_bonds_accepted": 0}, {"atoms": "Si2–F3", "group": "F", "length_ang": 1.633, "bond_order": 0.6, "charge": -0.6, "hydrogen_bonds_accepted": 0}, {"atoms": "Si2–F4", "group": "F", "length_ang": 1.688, "bond_order": 0.52, "charge": -0.65, "hydrogen_bonds_accepted": 0}, {"atoms": "Si2–O7", "group": "OH", "length_ang": 1.654, "bond_order": 0.74, "charge": -0.92, "hydrogen_bonds_accepted": 0}, {"atoms": "Si2–O8", "group": "OH₂", "length_ang": 1.731, "bond_order": 0.55, "charge": -0.72, "hydrogen_bonds_accepted": 0}]}], "barrier": {"at_25_C_kJ_per_mol": {"ωB97M-V": 99.2, "PBE0-D3(BJ)": 96.1, "r²SCAN-D4": 87.8, "LC-ωPBE-D3(BJ)": 112.7, "CCSD(T)": 115.0, "ωB97M-V in C-PCM": 114.6}, "range_over_the_methods_kJ_per_mol": 27.2, "that_range_as_percent_of_ωB97M-V's_barrier": 27, "by_ωB97M-V_it_runs": "from the separate reactants to saddle 2", "its_parts_by_ωB97M-V_kJ_per_mol": {"energy_in_a_vacuum": 133.6, "the_continuum": -77.2, "zero_point_energy": -0.7, "thermal_enthalpy": -1.0, "minus_T_times_entropy": 44.6}, "the_same_rise_by_the_structures'_B3LYP-D4_kJ_per_mol": 114.0}, "rates": [{"celsius": 25, "barrier_by_ωB97M-V_kJ_per_mol": 99.2, "log10_of_the_rate_per_second_in_pure_water": {"ωB97M-V": -4.6, "PBE0-D3(BJ)": -4.0, "r²SCAN-D4": -2.6, "LC-ωPBE-D3(BJ)": -7.0, "CCSD(T)": -7.4, "ωB97M-V in C-PCM": -7.3}}, {"celsius": 80, "barrier_by_ωB97M-V_kJ_per_mol": 108.2, "log10_of_the_rate_per_second_in_pure_water": {"ωB97M-V": -3.1, "PBE0-D3(BJ)": -2.7, "r²SCAN-D4": -1.5, "LC-ωPBE-D3(BJ)": -5.1, "CCSD(T)": -5.5, "ωB97M-V in C-PCM": -5.4}}, {"celsius": 160, "barrier_by_ωB97M-V_kJ_per_mol": 121.4, "log10_of_the_rate_per_second_in_pure_water": {"ωB97M-V": -1.7, "PBE0-D3(BJ)": -1.3, "r²SCAN-D4": -0.3, "LC-ωPBE-D3(BJ)": -3.3, "CCSD(T)": -3.6, "ωB97M-V in C-PCM": -3.5}}], "other_minima": [{"point": "intermediate 2", "what": "an adduct", "molecules": "Si₂H₅OF₃ + 3 H₂O", "free_energy_at_25_C_kJ_per_mol": {"ωB97M-V": 11.9, "PBE0-D3(BJ)": 11.3, "r²SCAN-D4": 4.2, "LC-ωPBE-D3(BJ)": 8.7, "CCSD(T)": 21.9, "ωB97M-V in C-PCM": 19.1}, "energy_without_thermal_terms_by_ωB97M-V_kJ_per_mol": -31.0, "centre": "Si2", "centre's_charge": 1.66, "centre's_neighbours": [{"atoms": "Si2–Si5", "group": "SiH₃, which leaves", "length_ang": 2.344, "bond_order": 0.9, "charge": 0.29}, {"atoms": "Si2–F1", "group": "F", "length_ang": 1.728, "bond_order": 0.47, "charge": -0.63, "hydrogen_bonds_accepted": 1, "angle_from_the_leaving_atom": 89}, {"atoms": "Si2–F3", "group": "F", "length_ang": 1.698, "bond_order": 0.51, "charge": -0.65, "hydrogen_bonds_accepted": 0, "angle_from_the_leaving_atom": 95}, {"atoms": "Si2–F4", "group": "F", "length_ang": 1.64, "bond_order": 0.6, "charge": -0.6, "hydrogen_bonds_accepted": 0, "angle_from_the_leaving_atom": 123}, {"atoms": "Si2–O8", "group": "OH₂", "length_ang": 1.732, "bond_order": 0.57, "charge": -0.73, "hydrogen_bonds_accepted": 0, "angle_from_the_leaving_atom": 123}], "imaginary_modes_counted_as_real_per_cm": ["50i"]}], "net_reaction": {"about": "That bond's reaction with the neutral reagent, between separate molecules in the continuum with no explicit water, each at 1 mol/L but for water, which is pure. Against eight measured equilibria, ωB97M-V's net reactions are 28 kJ/mol (109%) too favourable for the four in which HF replaces a borate's OH, and 6 (47%) off on average for the rest.", "smiles": "F[Si](F)(F)[SiH3] + O >> O[Si](F)(F)F + [SiH4]", "free_energy_at_25_C_kJ_per_mol": {"ωB97M-V": -119.7, "PBE0-D3(BJ)": -102.6, "r²SCAN-D4": -118.1, "LC-ωPBE-D3(BJ)": -106.5, "CCSD(T)": -119.0, "ωB97M-V in C-PCM": -124.4}, "energy_without_thermal_terms_by_ωB97M-V_kJ_per_mol": -105.2}, "other_saddles_or_held_points": {"about": "These are the structures' own B3LYP-D4 energies, with no thermal terms, above the reactants' complex. None is on the paths above.", "list": [{"between": ["the reactants' complex", "intermediate 2"], "is_a_saddle": true, "energy_kJ_per_mol": 3.1, "changing_bonds_ang": ["Si–O 2.23"]}, {"between": ["intermediate 2", "an adduct"], "is_a_saddle": true, "energy_kJ_per_mol": 18.6, "changing_bonds_ang": ["Si–O 2.68"]}, {"between": ["the reactants' complex", "an adduct"], "is_a_saddle": true, "energy_kJ_per_mol": 23.3, "changing_bonds_ang": ["Si–O 2.08", "Si–O 2.41"]}, {"between": ["the products' complex", "an intermediate with the bond broken and a new group on the centre"], "is_a_saddle": true, "energy_kJ_per_mol": 78.7, "changing_bonds_ang": ["Si–H 2.06", "O–H 1.09", "O–H 1.51", "O–H 1.04"]}, {"between": ["the products' complex", "intermediate 2"], "is_a_saddle": true, "energy_kJ_per_mol": 114.5, "changing_bonds_ang": ["Si–Si 3.24", "Si–H 2.42", "O–H 1.51", "O–H 1.03"]}, {"between": ["the products' complex", "an adduct"], "is_a_saddle": true, "energy_kJ_per_mol": 118.6, "changing_bonds_ang": ["Si–Si 3.08", "Si–H 2.07", "O–H 1.10"]}]}, "starts_in_the_search": 7426, "series": ["Si–SiH₃, with F or SiH₃ on the centre, in which what changes is the number of SiH₃ groups on the centre", "Si–SiH₃, with H or F on the centre, in which what changes is the number of F groups on the centre", "Si–SiH₃, with OH or F on the centre, in which what changes is the number of F groups on the centre", "MF₃–M′H₃, in which what changes is the elements M and M′", "SiF₃ bound to a larger piece of Si or SiGe, in which what changes is the group that leaves", "SiF₃ bound to a substituted Si, in which what changes is the group that leaves", "SiF₃ bound to a dopant, in which what changes is the group that leaves", "SiF₃–SiH₃ with each etchant"], "structures_ang": {"the separate cluster": ["F 1.771 1.424 -0.032", "Si 0.214 1.066 0.100", "F -0.516 1.972 -1.004", "F -0.239 1.682 1.509", "Si -0.243 -1.211 -0.113", "H 0.232 -1.633 -1.451", "H 0.488 -1.914 0.967", "H -1.707 -1.386 0.023"], "the reactants' complex": ["F 1.000 -0.785 2.516", "Si 0.115 -1.626 1.472", "F 0.442 -3.144 1.942", "F 0.847 -1.582 0.044", "Si -2.193 -1.332 1.507", "O -1.051 0.981 -1.891", "O -0.230 0.833 0.669", "O 2.392 1.288 -0.110", "O 1.561 1.012 -2.723", "H -2.515 -0.221 2.432", "H -2.643 -1.027 0.130", "H -2.831 -2.585 1.981", "H -0.146 0.936 -2.292", "H -1.486 0.153 -2.148", "H -0.624 0.928 -0.241", "H -0.655 1.507 1.221", "H 1.490 1.199 0.279", "H 2.671 2.193 0.096", "H 1.955 1.100 -1.819", "H 1.900 0.171 -3.066"], "saddle 1": ["F 0.515 1.382 -0.831", "Si 0.792 -0.135 -1.307", "F 2.086 -0.315 -2.256", "F 0.537 -1.281 -0.190", "Si -0.980 -0.537 -2.790", "O 1.497 0.745 2.568", "O -2.172 -1.161 1.076", "O -1.158 1.189 2.114", "O 2.533 0.157 0.171", "H -0.938 0.428 -3.919", "H -2.278 -0.391 -2.079", "H -0.887 -1.917 -3.333", "H 0.525 0.887 2.428", "H 1.559 0.004 3.190", "H -2.752 -1.007 0.313", "H -1.380 -1.574 0.694", "H -1.558 0.379 1.713", "H -1.239 1.872 1.431", "H 3.113 0.895 -0.074", "H 2.187 0.381 1.081"], "intermediate 1": ["F 0.504 1.012 2.606", "Si -0.131 0.041 1.345", "F -0.742 -0.949 0.044", "F 1.374 -0.607 1.081", "Si -1.691 -1.009 2.749", "O -0.420 1.405 0.382", "O -0.738 -0.770 -2.668", "O 0.577 1.321 -2.015", "O 2.808 0.314 -1.224", "H -3.069 -0.778 2.234", "H -1.652 -0.542 4.161", "H -1.467 -2.481 2.752", "H -0.212 2.244 0.823", "H 2.499 -0.135 -0.413", "H -0.878 -0.989 -1.720", "H -1.624 -0.619 -3.035", "H 0.148 1.454 -1.100", "H 0.048 0.536 -2.416", "H 3.159 -0.393 -1.790", "H 1.508 0.945 -1.796"], "saddle 2": ["F 1.542 0.894 0.814", "Si 0.645 1.806 -0.134", "F 1.730 2.348 -1.185", "F 0.222 3.143 0.622", "Si -1.689 1.019 1.996", "O 0.611 -0.832 -2.849", "O 1.495 -2.075 -0.848", "O -0.434 1.102 -1.117", "O -0.297 -1.910 0.899", "H -1.026 1.651 3.204", "H -2.501 -0.049 2.708", "H -2.793 2.034 1.764", "H -1.172 0.721 -0.591", "H 0.111 -0.101 -2.423", "H 0.769 -1.982 -0.090", "H -0.004 -2.237 1.766", "H -0.045 -1.348 -3.345", "H -0.609 -0.982 1.062", "H 1.142 -1.579 -1.703", "H 2.303 -1.621 -0.551"], "the products' complex": ["F -1.887 -0.997 1.563", "Si -0.247 -1.338 1.551", "F -0.244 -1.512 3.175", "F 1.432 -1.505 1.514", "Si -0.189 -0.160 -2.524", "O 2.200 1.374 0.353", "O -0.499 -2.657 0.584", "O -0.007 0.259 0.928", "O -1.849 1.962 0.513", "H -1.486 -0.518 -1.902", "H -0.263 -0.396 -3.987", "H 0.104 1.272 -2.272", "H 0.916 0.667 0.721", "H 2.615 0.951 -0.417", "H 0.891 -0.996 -1.946", "H -0.772 0.931 0.765", "H -2.425 1.680 -0.216", "H 0.307 -3.125 0.322", "H 2.861 1.309 1.062", "H -1.459 2.800 0.213"], "intermediate 2": ["F -0.263 -0.348 -1.705", "Si -1.075 0.730 -0.625", "F -1.884 1.668 0.536", "F -2.483 0.442 -1.415", "Si 0.406 2.434 -1.253", "O 0.746 -2.422 0.554", "O 2.156 -1.658 -1.624", "O -0.738 -0.410 0.635", "O -1.496 -0.092 3.064", "H 0.415 2.596 -2.732", "H 0.101 3.754 -0.641", "H 1.784 2.043 -0.842", "H 0.261 -3.235 0.339", "H -0.137 -1.273 0.558", "H 1.362 -2.264 -0.211", "H 2.911 -1.085 -1.418", "H 1.415 -1.047 -1.806", "H -1.039 -0.250 1.602", "H -0.831 -0.425 3.688", "H -1.611 0.844 3.295"]}, "run_times": ["search by a learned potential (OrbMol-v2) plus a model of solvation, 3 runs (12 to 20 atoms): 147 to 1,223 s each on 16 vCPUs (AMD EPYC).", "convergence of saddles, with the descents to their ends, by B3LYP-D4 in C-PCM water, in PySCF, 8 runs (20 atoms): 119 to 1,056 s each on 8 vCPUs (AMD EPYC, Intel Xeon).", "relaxation of the lowest candidates by B3LYP-D4 in C-PCM water, in PySCF, 5 runs (20 atoms): 220 to 499 s each on 8 vCPUs (AMD EPYC).", "vibrations by B3LYP-D4 in C-PCM water, in PySCF, 7 runs (20 atoms): 297 to 487 s each on 16 vCPUs (AMD EPYC, Intel Xeon).", "def2-TZVPD single points in PySCF, in four functionals in SMD water, and in ωB97M-V also in C-PCM and a vacuum, 15 runs (3 to 20 atoms): 18 to 432 s each on 4 vCPUs (AMD EPYC, Intel Xeon).", "search by a learned potential (OrbMol-v2) plus a model of solvation, 4 runs (3 to 8 atoms): 10 to 93 s each on 4 vCPUs (AMD EPYC).", "relaxation of the lowest candidates by B3LYP-D4 in C-PCM water, in PySCF, 5 runs (3 to 12 atoms): 15 to 133 s each on 4 vCPUs (AMD EPYC).", "vibrations by B3LYP-D4 in C-PCM water, in PySCF, 5 runs (3 to 12 atoms): 7 to 235 s each on 4 vCPUs (AMD EPYC, Intel Xeon)."]}